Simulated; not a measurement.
{"formula": "Pd5Ag2Zn", "space_group": "I4/mmm", "property": "electric field gradients and quadrupole couplings", "method": {"name": "r²SCAN", "program": "our DFT code", "known_error": "In our tests on 74 crystals, 83 quadrupole couplings of various elements lay typically 10% from the measured ones, and within 25% four times in five, though small ones can be far off."}, "notes": ["The gradients are for atoms at rest. Vzz is the tensor's principal value of largest size. A coupling is the size of eQVzz/h, for the isotope's tabulated quadrupole moment Q (Stone, IAEA, INDC(NDS)-0833, 2021). A site's number counts its element's sites in the structure's order."], "caution": "Some of these results are doubtful; see the notes after them.", "structure": {"cell": {"a": 5.633, "c": 7.692}, "sites": [["Pd", "2a", 0, 0, 0], ["Pd", "8f", 0.25, 0.25, 0.25], ["Ag", "4c", 0, 0.5, 0], ["Zn", "2b", 0, 0, 0.5]], "relaxed_in": "r²SCAN", "starting_structure": "a calculated one from the Alexandria database"}, "values": {"sites": {"Pd1": {"Vzz_1e21_V_per_m2": -1.92, "asymmetry": 0.0, "isotope": "105Pd", "quadrupole_coupling_size_MHz": 30.6, "highest_NQR_line_MHz": 9.18}, "Pd2": {"Vzz_1e21_V_per_m2": 1.74, "asymmetry": 0.69, "isotope": "105Pd", "quadrupole_coupling_size_MHz": 27.8, "highest_NQR_line_MHz": 7.74}, "Ag": {"Vzz_1e21_V_per_m2": 3.32, "asymmetry": 0.03}, "Zn": {"Vzz_1e21_V_per_m2": -1.41, "asymmetry": 0.0, "Vzz_axis": "along c", "isotope": "67Zn", "quadrupole_coupling_size_MHz": 4.15, "highest_NQR_line_MHz": 1.24}}}, "ground_state": {"method": "r²SCAN", "program": "our DFT code", "energy_above_hull_meV_per_atom": 53, "magnetic_order": "none"}, "notes_on_the_results": {"notes": ["The gradient at Pd1 and Pd2 is what is left of large parts that cancel. In our repeats of gradients over 0.3 × 10²¹ V/m² that passed our other checks, our DFT code's and VASP's sizes differed by over a quarter at 3 of 36 sites of Pd and 12 of 55 of Pt.", "At Pd1, Pd2 and Ag, a coarser mesh of k-points may change the gradient by up to a quarter, or by 0.04 × 10²¹ V/m² where it is small."]}, "run_times": {"this_property": ["Our DFT code, r²SCAN single point with electric field gradients (8 atoms, 15×15×15 k-mesh): 24 s on 16 vCPUs (Intel Xeon).", "Our DFT code, r²SCAN single point with electric field gradients (8 atoms, 1,536 k-points): 50 s on 4 vCPUs (Intel Xeon).", "Together these used 9.7 vCPU-minutes."]}}